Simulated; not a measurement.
{"material": "amorphous SiO₂/largely crystalline HfO₂ with an oxide layer of 75% Al and 25% Po", "family": "dipole layers between amorphous silica and largely crystalline hafnia", "design": {"dopant": "Po", "codopant": "Al", "share": 75}, "added_cations_1e14_per_cm2": {"Al": 5.44, "Po": 1.81}, "method": "Learned potentials made this structure. NEP89 quenched the two films, and PET-MAD relaxed them, and then, with every mass set to 25 u, melted the middle of the stack at 5000 K, held it at 3200 K for 4.5 ps, cooled it to 1400 K in 9 ps and then to 100 K, and relaxed it. r²SCAN at 500 eV (PAW, Γ point, dipole correction) then relaxed it for up to 12 steps, towards 0.12 eV/Å. Atoms tagged 0 stayed where the potentials put them, and those tagged 2 moved as one body. The undoped stacks' and crystalline oxides' values were calculated beforehand in the DFT code, with the same PAW files. A threshold shift is the vacuum step of a blank, which is the same stack with a layer of HfO₂, less this stack's.", "check_against_measurements": "This method missed its check: for six elements, differences between mean shifts were 0.32 V off, where 0.25 was allowed and predicting no change gives 0.44. That supports a large change's direction, and not its size. The other quantities are unchecked. Measured with Al alone, in other stacks: +40 mV for each 10¹⁴/cm² (Suarez-Segovia et al., IEEE Electron Device Letters), and +0.12 V for 0.56 nm of its oxide (Zheng et al., IEEE Transactions on Electron Devices, 2022). No measured shift was compared for Po.", "limits": "There is no silicon channel, gate metal or fixed charge, and the layer was put at the interface by hand. The potentials have no explicit long-range electrostatics. PET-MAD's energies favour large dipoles more than r²SCAN's do, so it probably exaggerates differences between layers. The slab's free faces can set its gap. The melt's height is fixed by an assumed volume for each oxide, which the added thickness mostly repeats.", "note": "This is one small glass. Its step scatters from glass to glass by 0.6 to 1.2 V, depending on the layer, so only the mean of many is a prediction. A state's shares are as the DFT code divides it among the atoms, and another division would give other shares.", "zero_of_the_shifts": "The blank only adds HfO₂ to HfO₂, which should shift nothing, yet its vacuum step lies 0.26 ± 0.05 V from that of the stack with no layer, for an unknown cause. So the zero of these shifts is unsure by about that much, and those from the blank were mostly more negative than the measured ones.", "threshold_shift_of_all_cells_V": {"mean": -0.368, "standard_error": 0.079, "cells": 126, "mean_from_the_stack_with_no_layer": -0.106}, "r2SCAN": {"vacuum_step_hafnia_less_silica_eV": -1.193, "slab_gap_eV": 3.304, "highest_filled_state_shares": {"Si": 0.0, "O": 0.95, "Hf": 0.05, "Al": 0.0, "Po": 0.0}, "lowest_empty_state_shares": {"Si": 0.02, "O": 0.47, "Hf": 0.03, "Al": 0.0, "Po": 0.48}, "threshold_shift_V": -1.209, "largest_force_left_eV_per_angstrom": 0.103, "dopants": {"Al": {"effective_coordination_number": 4.33, "oxygen_bond_angstrom": 1.815, "share_of_its_oxygens_on_Si": 0.48, "share_of_its_oxygens_on_Hf": 0.57}, "Po": {"effective_coordination_number": 3.0, "oxygen_bond_angstrom": 2.001, "share_of_its_oxygens_on_Si": 0.33, "share_of_its_oxygens_on_Hf": 0.5}}, "Si_O_Si_bridges": 40, "oxygens_on_one_Si": 16, "O_O_bonds": 0}, "structure_from_the_learned_potentials": {"cell_angstrom": [10.5, 10.5, 29.0], "elements": "Si O O O O O Si Si Si O O Si O O O O Si O Si O O Si Si O O O Si O O Si O O Si Si O Si O Si O O Si Si Si O O O O O Si O O O O O O O O O Si O O O Si O Si O Si O O O Si O Hf Hf Hf O O O O O O O O O O O O Hf Hf Hf O O Hf Hf Hf O Hf Hf O Hf Hf O O O O O Hf O O O Hf Hf O Hf O O O Hf O Hf O O O O O O O O Hf O O O O O O Hf Hf Hf O Hf O O O O Al O O O Al Al O Po Al O O Al O Po O O O O Al O O", "tags": "111000101110100101011000000101000111100011001001010100101011011010010101222211222112211111121122212121211122111121112212211112222212212122211122111111111111111111111", "positions_angstrom": [[8.758, 6.078, 11.46], [8.94, 5.287, 10.066], [4.351, 0.491, 9.915], [1.648, 9.165, 5.805], [3.771, 7.743, 5.427], [7.476, 1.032, 6.068], [9.702, 2.992, 16.113], [8.667, 5.42, 8.481], [3.532, 8.07, 11.587], [0.47, 1.013, 13.202], [3.858, 9.576, 12.059], [5.131, 8.196, 6.214], [8.764, 9.882, 11.736], [7.151, 5.95, 8.361], [3.136, 3.356, 7.37], [6.283, 8.008, 13.964], [9.757, 3.975, 6.459], [4.738, 4.041, 13.54], [4.71, 3.02, 7.342], [3.154, 3.497, 11.55], [1.759, 4.347, 9.601], [0.182, 9.459, 6.421], [2.316, 7.725, 6.123], [6.136, 0.165, 8.09], [9.752, 8.157, 6.084], [8.655, 4.036, 7.647], [6.038, 0.501, 6.53], [10.467, 0.591, 10.432], [9.465, 2.635, 5.654], [1.697, 4.108, 11.242], [4.958, 1.707, 6.404], [1.26, 6.576, 5.704], [10.224, 6.617, 6.269], [3.785, 0.538, 11.411], [2.255, 0.94, 11.339], [3.863, 2.919, 12.87], [0.565, 6.934, 17.671], [5.891, 5.716, 7.372], [1.317, 1.88, 8.672], [0.708, 3.971, 7.176], [5.689, 1.175, 9.329], [6.668, 3.41, 16.046], [0.189, 0.71, 8.831], [9.818, 6.382, 7.84], [7.275, 6.674, 11.682], [0.458, 9.828, 7.997], [9.933, 0.17, 5.705], [6.868, 1.009, 10.472], [9.016, 1.282, 6.421], [5.839, 2.137, 15.335], [6.062, 6.858, 6.198], [4.622, 1.583, 12.326], [9.345, 1.273, 8.042], [4.539, 5.926, 8.264], [3.41, 7.779, 10.023], [2.402, 7.455, 7.733], [6.379, 9.124, 11.525], [9.585, 5.311, 5.53], [0.752, 1.388, 11.642], [1.486, 5.188, 12.467], [4.741, 8.423, 7.785], [2.234, 1.056, 15.989], [7.243, 10.488, 11.716], [5.104, 2.772, 8.887], [6.261, 7.726, 12.344], [5.697, 9.625, 5.708], [1.774, 3.389, 8.241], [0.542, 2.979, 11.463], [5.662, 4.224, 6.772], [6.505, 3.117, 17.639], [3.788, 7.325, 8.54], [9.884, 7.29, 11.408], [4.357, 4.369, 23.133], [7.857, 9.622, 23.151], [6.106, 1.705, 22.036], [7.857, 0.59, 21.759], [2.528, 7.348, 19.936], [4.765, 7.149, 12.085], [6.108, 8.328, 23.52], [4.358, 3.116, 21.548], [7.86, 8.371, 21.566], [0.898, 6.762, 14.702], [6.233, 1.839, 19.854], [6.104, 5.517, 23.566], [6.103, 0.271, 23.572], [9.592, 2.19, 20.003], [1.168, 9.419, 17.82], [9.277, 5.881, 17.923], [4.398, 7.915, 19.337], [0.904, 2.853, 19.394], [6.138, 4.874, 15.691], [4.357, 0.589, 21.751], [9.916, 5.452, 14.354], [4.398, 8.377, 15.14], [4.356, 9.624, 23.148], [0.856, 0.59, 21.752], [0.856, 4.371, 23.139], [7.899, 2.978, 19.341], [4.359, 8.369, 21.565], [6.141, 0.853, 18.156], [7.855, 4.369, 23.137], [2.89, 2.321, 14.082], [2.606, 0.274, 23.569], [0.258, 3.646, 14.994], [9.604, 6.998, 19.853], [8.089, 4.888, 19.126], [2.608, 6.959, 22.046], [9.603, 3.077, 23.512], [8.144, 1.215, 17.95], [8.863, 5.944, 15.921], [9.752, 0.03, 17.378], [2.536, 0.51, 18.006], [9.61, 8.33, 23.522], [7.797, 8.363, 19.489], [9.877, 8.947, 16.042], [5.731, 8.028, 16.45], [7.857, 5.845, 21.753], [9.606, 1.708, 22.04], [9.497, 9.504, 19.162], [9.608, 6.96, 22.047], [2.608, 5.518, 23.566], [3.711, 9.615, 18.726], [9.872, 3.71, 17.58], [8.066, 7.519, 17.676], [6.351, 9.575, 18.951], [2.608, 3.078, 23.504], [0.852, 3.117, 21.554], [9.608, 0.273, 23.573], [2.607, 1.706, 22.035], [7.856, 3.118, 21.551], [2.503, 1.702, 19.759], [9.606, 5.518, 23.566], [0.858, 5.842, 21.752], [1.994, 4.368, 18.698], [0.857, 8.368, 21.565], [7.692, 8.11, 15.702], [0.856, 9.624, 23.147], [6.107, 6.96, 22.045], [6.105, 3.076, 23.506], [0.732, 8.151, 19.366], [6.177, 7.15, 19.969], [2.576, 8.552, 15.789], [4.358, 5.842, 21.748], [2.607, 8.33, 23.519], [1.164, 1.767, 14.703], [8.849, 7.633, 13.919], [4.15, 6.349, 18.042], [3.649, 3.994, 16.271], [2.217, 6.412, 13.542], [0.967, 8.061, 16.275], [4.334, 1.348, 17.332], [3.985, 4.378, 18.259], [6.41, 0.528, 14.695], [2.21, 7.748, 12.435], [8.209, 3.255, 15.544], [3.931, 1.51, 15.537], [9.043, 5.066, 12.673], [10.082, 8.775, 12.781], [3.702, 6.399, 14.525], [4.718, 10.437, 14.913], [0.637, 1.349, 18.113], [10.115, 1.449, 15.794], [4.54, 4.927, 15.006], [7.424, 10.107, 15.832], [7.063, 0.673, 13.138]]}, "structure_after_r2SCAN": {"cell_angstrom": [10.5, 10.5, 29.0], "elements": "Si O O O O O Si Si Si O O Si O O O O Si O Si O O Si Si O O O Si O O Si O O Si Si O Si O Si O O Si Si Si O O O O O Si O O O O O O O O O Si O O O Si O Si O Si O O O Si O Hf Hf Hf O O O O O O O O O O O O Hf Hf Hf O O Hf Hf Hf O Hf Hf O Hf Hf O O O O O Hf O O O Hf Hf O Hf O O O Hf O Hf O O O O O O O O Hf O O O O O O Hf Hf Hf O Hf O O O O Al O O O Al Al O Po Al O O Al O Po O O O O Al O O", "tags": "111000101110100101011000000101000111100011001001010100101011011010010101222211222112211111121122212121211122111121112212211112222212212122211122111111111111111111111", "positions_angstrom": [[8.698, 5.937, 11.433], [8.936, 5.176, 10.038], [4.34, 0.426, 9.85], [1.648, 9.165, 5.805], [3.771, 7.743, 5.427], [7.476, 1.032, 6.068], [9.641, 2.594, 15.96], [8.667, 5.42, 8.481], [3.47, 7.96, 11.575], [0.455, 0.743, 13.111], [3.749, 9.479, 12.01], [5.131, 8.196, 6.214], [8.704, 9.616, 11.576], [7.151, 5.95, 8.361], [3.136, 3.356, 7.37], [6.232, 7.862, 13.876], [9.757, 3.975, 6.459], [4.744, 3.853, 13.515], [4.71, 3.02, 7.342], [3.124, 3.416, 11.559], [1.723, 4.302, 9.633], [0.182, 9.459, 6.421], [2.316, 7.725, 6.123], [6.136, 0.165, 8.09], [9.752, 8.157, 6.084], [8.655, 4.036, 7.647], [6.038, 0.501, 6.53], [10.42, 0.51, 10.404], [9.465, 2.635, 5.654], [1.656, 3.98, 11.25], [4.958, 1.707, 6.404], [1.26, 6.576, 5.704], [10.224, 6.617, 6.269], [3.755, 0.429, 11.335], [2.241, 0.88, 11.233], [3.852, 2.757, 12.838], [0.495, 6.534, 17.503], [5.891, 5.716, 7.372], [1.317, 1.88, 8.672], [0.708, 3.971, 7.176], [5.679, 1.16, 9.324], [6.592, 3.047, 15.98], [0.189, 0.71, 8.831], [9.818, 6.382, 7.84], [7.24, 6.609, 11.57], [0.458, 9.828, 7.997], [9.933, 0.17, 5.705], [6.851, 0.941, 10.464], [9.016, 1.282, 6.421], [5.728, 1.854, 15.188], [6.062, 6.858, 6.198], [4.622, 1.45, 12.245], [9.345, 1.273, 8.042], [4.539, 5.926, 8.264], [3.346, 7.723, 10.012], [2.402, 7.455, 7.733], [6.265, 9.036, 11.45], [9.585, 5.311, 5.53], [0.735, 1.251, 11.605], [1.379, 5.016, 12.523], [4.741, 8.423, 7.785], [2.185, 0.732, 15.85], [7.23, 10.34, 11.635], [5.104, 2.772, 8.887], [6.208, 7.624, 12.256], [5.697, 9.625, 5.708], [1.774, 3.389, 8.241], [0.517, 2.848, 11.494], [5.662, 4.224, 6.772], [6.386, 2.659, 17.541], [3.788, 7.325, 8.54], [9.902, 7.074, 11.438], [4.252, 3.854, 22.95], [7.752, 9.106, 22.968], [6.001, 1.189, 21.853], [7.752, 0.074, 21.576], [2.455, 6.93, 19.748], [4.71, 7.036, 12.039], [6.003, 7.812, 23.337], [4.252, 2.601, 21.365], [7.755, 7.856, 21.382], [0.839, 6.533, 14.649], [6.106, 1.319, 19.697], [5.999, 5.001, 23.382], [5.998, -0.245, 23.389], [9.5, 1.733, 19.823], [1.109, 9.007, 17.729], [9.258, 5.394, 17.713], [4.332, 7.503, 19.162], [0.81, 2.431, 19.236], [6.118, 4.551, 15.706], [4.252, 0.073, 21.568], [10.026, 5.07, 14.157], [4.327, 8.128, 15.057], [4.251, 9.108, 22.965], [0.751, 0.075, 21.568], [0.751, 3.855, 22.955], [7.77, 2.501, 19.216], [4.254, 7.853, 21.381], [6.029, 0.335, 18.008], [7.75, 3.853, 22.953], [2.861, 2.091, 13.994], [2.501, -0.242, 23.386], [0.21, 3.221, 14.816], [9.523, 6.487, 19.669], [8.047, 4.39, 18.89], [2.503, 6.444, 21.862], [9.498, 2.562, 23.328], [8.035, 0.786, 17.876], [8.966, 5.393, 15.716], [9.659, -0.333, 17.329], [2.493, 0.1, 17.846], [9.504, 7.814, 23.338], [7.712, 7.794, 19.305], [9.762, 8.61, 15.978], [5.634, 7.746, 16.37], [7.752, 5.329, 21.57], [9.501, 1.192, 21.857], [9.384, 9.007, 19.019], [9.503, 6.445, 21.863], [2.503, 5.002, 23.383], [3.754, 9.25, 18.517], [9.937, 3.293, 17.404], [7.991, 7.003, 17.454], [6.323, 9.076, 18.835], [2.503, 2.562, 23.32], [0.747, 2.602, 21.371], [9.502, -0.243, 23.39], [2.502, 1.191, 21.851], [7.751, 2.602, 21.368], [2.415, 1.266, 19.593], [9.501, 5.002, 23.383], [0.753, 5.326, 21.569], [1.935, 3.967, 18.597], [0.752, 7.852, 21.381], [7.62, 7.864, 15.603], [0.751, 9.109, 22.964], [6.002, 6.444, 21.861], [6.0, 2.56, 23.322], [0.632, 7.69, 19.211], [6.065, 6.627, 19.778], [2.495, 8.288, 15.69], [4.253, 5.327, 21.564], [2.502, 7.814, 23.335], [1.12, 1.464, 14.618], [8.756, 7.468, 13.843], [4.067, 5.947, 17.857], [3.603, 3.655, 16.185], [2.195, 6.248, 13.547], [0.887, 7.735, 16.182], [4.26, 0.998, 17.197], [3.892, 4.001, 18.158], [6.335, 0.254, 14.594], [2.186, 7.582, 12.45], [8.119, 2.799, 15.482], [3.872, 1.247, 15.426], [8.887, 4.865, 12.608], [9.976, 8.593, 12.743], [3.683, 6.14, 14.489], [4.648, 10.166, 14.776], [0.583, 0.925, 17.966], [10.055, 1.053, 15.675], [4.526, 4.678, 15.01], [7.275, 9.83, 15.8], [7.129, 0.44, 13.105]]}, "run_times": ["melt and quench of 2 cells with the learned potential PET-MAD, 64 runs (165 atoms): 3,810 to 7,407 s each on 4 vCPUs (AMD EPYC).", "r²SCAN relaxation, 127 runs (165 atoms): 298 to 1,766 s each on 16 vCPUs (AMD EPYC, Intel Xeon).", "HSE06 single point, 4 runs (165 atoms): 636 to 881 s each on 16 vCPUs (AMD EPYC, Intel Xeon)."]}